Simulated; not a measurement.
{"step": "SiH3OC(CH3)(CHC(CH3)(O))* → acac* + SiH3*", "abbreviations": {"acac": "acetylacetonate, C5H7O2"}, "face": "Ru(10-15)", "about": "Part of a network of reactions for the thermal atomic layer deposition of Ru on itself. The slab was cut from the crystal at rev-vdW-DF2's lattice (a = 2.711, c = 4.276 Å), and is 7.2 Å thick, with its lowest 50% of atoms held. It has narrow (0001) terraces, between steps of both close-packed sorts. In rev-vdW-DF2's tests of this slab with Cl, CO and an adatom, a finer k-mesh than the energies' moved an energy of adsorption by up to 0.01 eV (0.6%), a wider cell (where the site was the same) by 0.01 eV (0.6%), and more held layers by 0.13 eV (7.0%), where the percentages are of those energies' mean size.", "method": "Plane-wave PAW DFT in our DFT code. rev-vdW-DF2 made the structures and vibrations, from starts that learned potentials proposed, and r²SCAN+rVV10, optB88-vdW and RPBE are single points on those structures. optB88-vdW is close kin to rev-vdW-DF2, so their agreement shows little, and RPBE has no dispersion, so it binds large fragments too weakly. A star marks what is adsorbed. Each fragment is alone in its cell on a clean face, where a film that grows is crowded and rough. Energies are electronic, with no zero-point energy unless they say so. The slab is Ru80, with its lowest 40 atoms held, in a cell of 1.35 nm² by 25 Å, with a dipole correction. Its k-mesh is 2×2 shifted for structures and 3×3 for energies, which are extrapolated from a Gaussian smearing of 0.2 eV. Each energy had a search for lower electronic states. rev-vdW-DF2's also tested for a magnet, and the other methods have spin only where it found one. Wavenumbers are with the slab held still, so by the reduced mass the stretch of a bond to one of its atoms is too low, by up to about half where that atom is much the lighter. Reactants and products are each at their lowest found, and apart, from runs that aren't among those timed here. For a metal complex that any cycle doses, a whole silane, H2, O2, O3 and N2O, that is only among the forms in which it lands from the gas. Free molecules and solids were relaxed in rev-vdW-DF2 too, in cells and meshes of their own, and each method has one cutoff for them and the slab. Atoms count as bonded within 1.22 times the sum of their covalent radii plus 0.1 Å, and hollows of different stacking aren't told apart.", "search": "The learned potential PET-MAD began 18 scans and 40 guesses with the bonds half made, and refined the lowest. DFT tried 1 of the lowest paths, and a lower one may exist. Moves between sites and conformers are taken to be faster than the step. One calculator jumped between all these structures, which is the likely cause of any warning on its trajectory's energy.", "known_errors": ["Against 15 barriers of small molecules on Ru, Rh, Ir and NiAl, derived from measurements (three are those of functionals that match molecular beams, one of them RPBE), the mean absolute error was 0.41 eV (46% of the mean size) in rev-vdW-DF2, 0.50 (55%) in r²SCAN+rVV10, 0.35 (39%) in optB88-vdW and 0.16 (18%) in RPBE. On average rev-vdW-DF2 put the 7 from the gas 0.56 eV (77%) too low, the 5 splittings on the surface 0.29 eV (31%) too low and the 3 recombinations 0.28 eV (22%) too high. In rev-vdW-DF2, 29 differences between them of over 0.2 eV (0.87 on average) were 58% off, and 86% had the right sign. So rev-vdW-DF2 missed our pass mark (0.2 eV and 25%, with differences under 50% off and 85% right in sign). RPBE met it. Trends between faces are barely tested. No measured case had a halogen, a precursor or a large ligand, or was on Mo or a silicide.", "A random 162 steps were searched again on PET-MAD alone, about three times as hard and from another seed. In rev-vdW-DF2 its top was over 0.1 eV lower (about 14% of a typical barrier) in 24, and that much higher in 11. Only 10 of the lower ones were converged saddles that lead to the products, and those were at most 0.5 eV lower.", "As a test of the program alone, VASP made r²SCAN+rVV10 single points on the same structures for 1099 steps of smaller fragments without spin. Its barriers differed from our DFT code's by a mean 0.004 eV (0.6% of their mean size), and by at most 0.03."], "outcome": "On the lowest proposed path DFT couldn't converge this step's saddle, so the barrier is only an estimate, which may be too high or too low. The top is no stationary point: DFT relaxed it with its reacting coordinates held where PET-MAD's path was highest, and with springs on any other bond within the adsorbate that was about to part. Its distances from the slab were held too, as a first relaxation slid away from that point or was otherwise unsound. ", "in_rev-vdW-DF2": {"apart": {"acac*": "O to 1 Ru (×2); C to 1 Ru (×2)", "SiH3*": "Si to 3 Ru; H to 1 Ru (×2)"}, "at_the_top": {"bonds_to_the_slab_Å": {"C5–Ru(s)": [2.14], "O6–Ru(s)": [2.09], "C7–Ru(s)": [2.32, 2.33], "C9–Ru(s)": [2.12], "H16–Ru(s)": [1.99]}, "own_bonds_Å": {"C1–C5": 1.52, "C5–O6": 1.36, "C5–C7": 1.48, "C7–C9": 1.47, "C9–C10": 1.52, "C9–O14": 1.43, "O14–Si15": 1.66, "Si15–H16": 1.56, "Si15–H17": 1.49, "Si15–H18": 1.49}, "bader_charge_e": -0.83, "bader_charges_e": {"C1": 0.02, "C5": 0.47, "O6": -1.05, "C7": -0.19, "C9": 0.35, "C10": 0.02, "O14": -1.36, "Si15": 2.75}, "work_function_eV": {"clean": 4.87, "with_it": 4.14}, "d_band_centre_of_the_bonded_atoms_when_clean_eV": -1.38, "largest_move_of_a_slab_atom_Å": 0.1, "wavenumbers_cm-1": "40 52 83 98 114 134 154 161 196 213 247 255 281 322 336 405 437 483 541 569 615 631 679 781 787 836 846 890 915 936 978 986 1007 1038 1118 1164 1197 1334 1341 1346 1408 1416 1420 1421 1712 2141 2167 2875 2897 2952 2954 2999 3008 3011"}}, "notes": ["SiH3OC(CH3)(CHC(CH3)(O))* has no energy, as it relaxed to SiHOC(CH3)(CHC(CH3)(O))* + 2 H*."], "doubts": ["Some of these results are doubtful; see the notes after them."], "notes_on_the_results": {"doubts": ["On PET-MAD the molecule broke as it landed in 96 of 112 tries, so it probably also has a faster way to split than this one."]}, "run_times": ["a search for a fragment's poses with the learned potential PET-MAD (98 atoms): 1,427 s on 16 vCPUs (Intel Xeon).", "a search for a step's saddles with the learned potential PET-MAD (98 atoms): 2,370 s on 16 vCPUs (Intel Xeon).", "rev-vdW-DF2 search for a saddle and its ends in our DFT code, with the learned potential PET-MAD choosing the steps (98 atoms): 794 s on 16 vCPUs (AMD EPYC).", "rev-vdW-DF2 relaxation of a slab in our DFT code (80 atoms): 45 s on 16 vCPUs (AMD EPYC).", "rev-vdW-DF2 single point on a slab in our DFT code, with a search for lower electronic states, 3 runs (80 to 98 atoms): 31 to 482 s each on 16 vCPUs (AMD EPYC).", "r²SCAN+rVV10 single point on a slab in our DFT code, with a search for lower electronic states, 2 runs (80 to 98 atoms): 170 to 991 s each on 16 vCPUs (AMD EPYC, Intel Xeon).", "optB88-vdW single point on a slab in our DFT code, with a search for lower electronic states, 2 runs (80 to 98 atoms): 45 to 249 s each on 16 vCPUs (AMD EPYC, Intel Xeon).", "RPBE single point on a slab in our DFT code, with a search for lower electronic states, 2 runs (80 to 98 atoms): 39 to 79 s each on 16 vCPUs (AMD EPYC, Intel Xeon).", "rev-vdW-DF2 relaxation of a held top in our DFT code, with the learned potential PET-MAD choosing the steps (98 atoms): 118 s on 16 vCPUs (AMD EPYC).", "rev-vdW-DF2 force constants of an adsorbate by finite differences in our DFT code, 3 runs (98 atoms): 1,011 to 1,732 s each on 16 vCPUs (AMD EPYC, Intel Xeon)."]}